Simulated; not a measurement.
{"formula": "Ni4ZnGa3", "space_group": "P4/mmm", "property": "electric field gradients and quadrupole couplings", "method": {"name": "r²SCAN", "program": "our DFT code", "known_error": "In our tests on 74 crystals, 83 quadrupole couplings of various elements lay typically 10% from the measured ones, and within 25% four times in five, though small ones can be far off."}, "notes": ["The gradients are for atoms at rest. Vzz is the tensor's principal value of largest size. A coupling is the size of eQVzz/h, for the isotope's tabulated quadrupole moment Q (Stone, IAEA, INDC(NDS)-0833, 2021). A site's number counts its element's sites in the structure's order.", "The gradient at Ni is less sure than the known error says. In our repeats of gradients over 0.3 × 10²¹ V/m² that passed our other checks, our DFT code's and VASP's sizes differed by over a quarter at 17 of 48 sites of Ni and 12 of 44 of Ir, against 4% of all others."], "caution": "Some of these results are doubtful; see the notes after them.", "values": {"sites": {"Ni": {"Vzz_1e21_V_per_m2": 0.63, "asymmetry": 0.94, "isotope": "61Ni", "quadrupole_coupling_size_MHz": 2.48, "highest_NQR_line_MHz": 1.41}, "Zn": {"Vzz_1e21_V_per_m2": -0.21, "asymmetry": 0.0, "isotope": "67Zn", "quadrupole_coupling_size_MHz": 0.614, "highest_NQR_line_MHz": 0.184}, "Ga1": {"Vzz_1e21_V_per_m2": -1.27, "asymmetry": 0.0, "Vzz_axis": "along c", "isotope": "69Ga", "quadrupole_coupling_size_MHz": 5.23, "highest_NQR_line_MHz": 2.62}, "Ga2": {"Vzz_1e21_V_per_m2": 1.17, "asymmetry": 0.0, "Vzz_axis": "along c", "isotope": "69Ga", "quadrupole_coupling_size_MHz": 4.84, "highest_NQR_line_MHz": 2.42}, "Ga3": {"Vzz_1e21_V_per_m2": 0.21, "asymmetry": 0.0, "Vzz_axis": "along c", "isotope": "69Ga", "quadrupole_coupling_size_MHz": 0.879, "highest_NQR_line_MHz": 0.44}}}, "structure": {"cell": {"a": 4.056, "c": 5.753}, "sites": [["Ni", "4i", 0, 0.5, 0.2535], ["Zn", "1a", 0, 0, 0], ["Ga", "1b", 0, 0, 0.5], ["Ga", "1c", 0.5, 0.5, 0], ["Ga", "1d", 0.5, 0.5, 0.5]], "relaxed_in": "r²SCAN", "starting_structure": "a calculated one from the Alexandria database"}, "ground_state": {"method": "r²SCAN", "program": "our DFT code", "energy_above_hull_meV_per_atom": 23, "magnetic_order": "none"}, "notes_on_the_results": {"notes": ["At Ga3, a coarser mesh of k-points changes the gradient by 10%.", "By Löwdin's projections, Ga1's p orbital along the axis of Vzz holds 1.02 electrons, and the two across it 0.82 each on average; Ga2's p orbital along the axis of Vzz holds 0.81 electrons, and the two across it 1.00 each on average; Ga3's p orbital along the axis of Vzz holds 0.84 electrons, and the two across it 0.84 each on average. These counts move charge from anions to cations, so they compare only between sites with like neighbours, and to about 0.03 electron. In our tests an imbalance of under 0.2 electron followed the gradient poorly.", "At Ni and Zn, a coarser mesh of k-points may change the gradient by up to a quarter, or by 0.04 × 10²¹ V/m² where it is small.", "Where the asymmetry is near 1, Vzz's sign and axis say little."]}, "run_times": {"this_property": ["Our DFT code, r²SCAN single point with electric field gradients (8 atoms, 3,920 k-points): 17 s on 16 vCPUs (AMD EPYC).", "Our DFT code, r²SCAN single point with electric field gradients (8 atoms, 1,936 k-points): 34 s on 4 vCPUs (AMD EPYC).", "Our DFT code, r²SCAN single point (8 atoms, 864 k-points): 26 s on 4 vCPUs (AMD EPYC).", "Together these used 8.5 vCPU-minutes."]}}